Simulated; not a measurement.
{"formula": "Ba6SrZr(BO3)6", "space_group": "R-3", "property": "point defect", "of": {"defect": "F on O's site", "site": ["O", "18f", 0.0377, 0.8692, 0.1605]}, "method": {"name": "DD-RSH-CAM supercell at one k-point, with the atoms held where r²SCAN left them after a search in PBEsol, and corrected for its size", "program": "VASP 6.6.1, with our DFT code for the band gap and the permittivities, and pydefect 0.10.1 for the correction", "known_error": "Seventeen donors' levels were 0.19 eV from measured ones on average, but the six deeper than 0.1 eV were 0.4 off and the worst 1.7."}, "notes": ["Only the nearest neighbours are listed, so longer bonds may be left out.", "The remaining notes are on the crystal's structure and ground state.", "The gap in r²SCAN is typically 20 to 30% too narrow, by our tests."], "caution": "Some of these results are doubtful; see the notes after them.", "values": {"host_band_gap_eV": 7.97, "stable_charges": null, "transition_levels": [{"charges": "+1/-1", "above_valence_band_eV": null, "below_conduction_band_eV": null}]}, "structure": {"cell": {"a": 12.982, "c": 9.627}, "sites": [["Ba", "18f", 0.0371, 0.4678, 0.3092], ["Sr", "3a", 0, 0, 0], ["Zr", "3b", 0, 0, 0.5], ["B", "18f", 0.0596, 0.1925, 0.2433], ["O", "18f", 0.0092, 0.2575, 0.1995], ["O", "18f", 0.0377, 0.8692, 0.1605], ["O", "18f", 0.0423, 0.1517, 0.3822]], "relaxed_in": "r²SCAN", "starting_structure": "a calculated one from the Materials Cloud three-dimensional crystals database, as copied in the data set Massive Atomic Diversity"}, "ground_state": {"method": "r²SCAN", "program": "our DFT code", "energy_above_hull_meV_per_atom": 0, "magnetic_order": "none"}, "notes_on_the_results": {"notes": ["Charges from +1 to −3 were calculated, in a supercell of 64 atoms whose images lie 9.9 Å apart. There, at one mean-value k-point, away from Γ, VASP relaxed 20 defect structures with PBEsol, and then, with r²SCAN, the best at each charge that the defect held. A relaxation stops, often at its first step in the second functional, once it is predicted to gain under 4 meV more in the first or 8 meV in the second, and that gain is counted. One that runs out of steps may have up to 50 meV left. The size correction (after Kumagai and Oba) uses a static permittivity of 11.6 to 12.1 by axis. Of three sites it is on the one that is lowest at a charge of +1, by 0.01 and 0.47 eV in PBEsol. Its other charges were started only there, and on another site its levels may differ.", "VASP then ran DD-RSH-CAM on five of the defect's structures and on the perfect cell, with the atoms held. Those are the states that were stable in r²SCAN or might become so, and the hybrid hasn't tested any other charge. The valence-band top is the perfect cell's highest level, moved by r²SCAN's step from its k-point to the true top, and the gap of 8.0 eV is DD-RSH-CAM's by our DFT code. DD-RSH-CAM's share of exact exchange falls from 100% at short range to 32% at long range, which is the inverse of the crystal's electronic permittivity, and is half way between at 0.3 Å. Where a band edge is made of d levels whose shell isn't full, DD-RSH-CAM's gap can be far too wide: by 1 to 3 eV in the monoxides from MnO to NiO (Liu et al., 2020, J. Phys.: Condens. Matter 32, 015502). In our tests it is 0.7 eV too wide in TiO₂, whose shell is empty, and in LiCoO₂, whose cobalt has no moment, it is 6.5 eV where HSE06 gives 4.2.", "The study in r²SCAN has these doubts. At a charge of −1, but for the move of the conduction-band bottom to HSE06's, electrons are bound hardly more deeply than in the perfect crystal, if at all, and may lie on the host. So that charge isn't counted. A charge more negative than −1 would be unusual for this defect, and isn't counted. Its last electrons may be trapped on the host's atoms beside it. Whether a charge more negative than +1 is stable isn't known, since that turns on an energy that this method can't give. The hybrid ran only on its structures, so a level beside a charge of −1 and −2 isn't settled here either.", "As the Fermi level rises through the gap, the defect's charge seems to go from +1 to −1, then −2. (+1/−1) isn't settled, and came out 5.96 eV above the valence-band top and 2.01 eV below the conduction-band bottom. It takes more than one electron at once (negative U), and there the charge 0 lies 0.26 eV higher. (−1/−2) isn't settled, and came out 7.19 eV above the valence-band top and 0.78 eV below the conduction-band bottom.", "Counting from the valence-band top, the study from r²SCAN's energies, in HSE06's gap of 5.9 eV, has (+1/−1) at 4.34 eV; (−1/−2) at 5.43 eV. That puts (+1/−1) 1.53 eV and (−1/−2) 0.45 eV below HSE06's conduction-band bottom. Not all of that study's levels are settled.", "At a charge of +1, it has 1 B at 1.48 Å, where O had 1 B at 1.37 Å. At a charge of −1, it has 1 Sr at 2.41 Å, 3 Ba at 2.63 to 2.71 Å, 2 B at 2.83 to 2.92 Å and 2 O at 2.91 Å, where O had 1 B at 1.37 Å, 1 Sr at 2.52 Å and 2 Ba at 2.62 to 2.74 Å, and lies 1.0 Å off the site, and one B atom has moved 0.8 Å away from the defect's site. At a charge of −2, with one unpaired electron and 74% of the atoms' spin on one Zr, it has 1 Sr at 2.46 Å, 3 Ba at 2.61 to 2.80 Å, 1 B at 2.88 Å and 3 O at 2.94 Å, where O had 1 B at 1.37 Å, 1 Sr at 2.52 Å and 2 Ba at 2.62 to 2.74 Å (of which 1 B is now 3.25 Å away), and lies 1.0 Å off the site, and one B atom has moved 1.3 Å away from the defect's site.", "At a charge of −2, DD-RSH-CAM leaves a force of 1.8 eV/Å, net of any in the perfect cell, on an atom, so that state might gain up to some tenths of an eV by relaxing."]}, "run_times": {"this_property": ["Our DFT code, r²SCAN DFPT permittivity and Born charges with their ground state (32 atoms, 3×3×3 k-mesh, further k-points of its own for the field's response): 21 s on 16 vCPUs (AMD EPYC).", "Our DFT code, RPA@r²SCAN dielectric matrix at one q-point with its ground state (32 atoms, 1 k-point, 1,954 empty bands, 150 eV screening cutoff): 53 s on 16 vCPUs (AMD EPYC).", "Our DFT code, DD-RSH-CAM single point (32 atoms, 3×3×3 k-mesh): 2.3 min on 16 vCPUs (AMD EPYC).", "Our DFT code, DD-RSH-CAM's screened stand-in single point with band energies (32 atoms, 3×3×3 k-mesh, bands at 2 k-points): 3.4 min on 16 vCPUs (AMD EPYC).", "Our DFT code, r²SCAN single point (32 atoms, 3×3×3 k-mesh): 8 s on 4 vCPUs (AMD EPYC).", "Our DFT code, HSE06 single point with band energies (32 atoms, 3×3×3 k-mesh, bands at 2 k-points): 2.4 min on 16 vCPUs (AMD EPYC).", "Our DFT code, r²SCAN single point with band energies (32 atoms, 54 k-points, bands at 4 k-points): 21 s on 4 vCPUs (Intel Xeon 6975P-C).", "Our DFT code, r²SCAN DFPT Γ-point phonons, permittivity and Born charges with their ground state (32 atoms, 3×3×3 k-mesh, further k-points of its own for the field's response): 65 s on 16 vCPUs (AMD EPYC).", "pydefect, finite-size charge corrections, 25 runs: 2 to 3 s each on 4 vCPUs, summing to 57 s.", "Its runs, timed or not, include those on the perfect crystal, and the semilocal search for the defect's structures."]}}